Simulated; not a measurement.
{"formula": "Sr4SnO6", "space_group": "R-3c", "property": "electric field gradients and quadrupole couplings", "method": {"name": "r²SCAN", "program": "dft", "known_error": "In our tests on 74 crystals, 83 quadrupole couplings of various elements lay typically 10% from the measured ones, and within 25% four times in five, though small ones can be far off."}, "notes": ["The gradients are for atoms at rest. Vzz is the tensor's principal value of largest size. A coupling is the size of eQVzz/h, for the isotope's tabulated quadrupole moment Q (Stone, IAEA, INDC(NDS)-0833, 2021). A site's number counts its element's sites in the structure's order.", "Spin–orbit coupling is left out, which can move the gradients at and beside Sn. In our tests it moved some heavy elements' by next to nothing, and Bi's in Bi₂Se₃ by over half.", "The remaining notes are on the crystal's structure and ground state.", "The gap in r²SCAN is typically 20 to 30% too narrow, by our tests."], "structure": {"cell": {"a": 9.895, "c": 12.043}, "sites": [["Sr", "6a", 0, 0, 0.25], ["Sr", "18e", 0.3599, 0, 0.25], ["Sn", "6b", 0, 0, 0], ["O", "36f", 0.0276, 0.1851, 0.3987]], "relaxed_in": "r²SCAN", "starting_structure": "a calculated one from the Alexandria database"}, "values": {"sites": {"Sr1": {"Vzz_1e21_V_per_m2": -14.6, "asymmetry": 0.0, "isotope": "87Sr", "quadrupole_coupling_size_MHz": 107, "highest_NQR_line_MHz": 17.9}, "Sr2": {"Vzz_1e21_V_per_m2": -5.71, "asymmetry": 0.07, "isotope": "87Sr", "quadrupole_coupling_size_MHz": 42.1, "highest_NQR_line_MHz": 7.02}, "Sn": {"Vzz_1e21_V_per_m2": -1.06, "asymmetry": 0.0}, "O": {"Vzz_1e21_V_per_m2": 5.6, "asymmetry": 0.33, "Vzz_axis": "towards a neighbouring Sn", "isotope": "17O", "quadrupole_coupling_size_MHz": 3.46, "highest_NQR_line_MHz": 1.02}}}, "ground_state": {"method": "r²SCAN", "program": "dft", "energy_above_hull_meV_per_atom": 25, "magnetic_order": "none"}, "notes_on_the_results": {"notes": ["By Löwdin's projections, O's p orbital along the axis of Vzz holds 1.58 electrons, and the two across it 1.72 each on average. These counts move charge from anions to cations, so they compare only between sites with like neighbours, and to about 0.03 electron. So small an imbalance says little about the gradient."]}, "run_times": {"this_property": ["r²SCAN single point with electric field gradients (22 atoms, 108 k-points): 8 s on 4 vCPUs (AMD EPYC).", "r²SCAN single point (22 atoms, 108 k-points): 34 s on 4 vCPUs (Intel Xeon).", "Together these used 2.8 vCPU-minutes."]}}